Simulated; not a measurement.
{"formula": "Cs4Mn2PdF12", "space_group": "I4_1/amd", "property": "electronic permittivity and Born charges", "method": {"name": "HSE06 perturbation theory, with the ions held, on the structure from r²SCAN+U (U = 1.7 eV on Mn), in its magnetic order", "program": "dft", "known_error": "In our tests of HSE06 on 15 magnetic insulators, beside four in which it gave no value or didn't finish, the electronic permittivity was typically 6% from the measured one, and no crystal's mean error was much over 10%, except in two compounds of Eu, whose values were 20 and 51% too high."}, "notes": ["The indices and the reflectance, at normal incidence, hold well below the gap and above the vibrations, and the polarisability is by Clausius and Mossotti's relation. A single permittivity is a mean over directions, and the single index and the reflectance follow from the mean electronic permittivity. The principal indices are listed lowest first, and the birefringence is their spread.", "Tensors have x along a and y in the plane of a and b, and a Born tensor is that of the atom at its site's listed position, with a row for each direction of the field. An element's sites are numbered in the structure's order.", "The structure's stability wasn't tested in HSE06.", "The remaining notes are on the crystal's structure and ground state.", "In our tests on five chlorides and bromides, the gap in r²SCAN with a U was up to 1.5 eV too narrow. We have tested no fluoride, whose gap may be several eV too narrow.", "r²SCAN+U can choose the wrong magnetic order, or give one to a crystal that really has none."], "values": {"electronic_permittivity": 2.4, "refractive_index": 1.55, "principal_refractive_indices": [1.53, 1.557, 1.557], "birefringence": 0.027, "reflectance_below_the_gap": 0.046, "electronic_polarisability_Å3_per_formula_unit": 26.7, "electronic_permittivity_tensor": [[2.42, 0, 0], [0, 2.42, 0], [0, 0, 2.34]], "born_charges_e": [{"site": "Cs", "mean": 1.35, "tensor": [[1.34, 0, 0], [0, 1.34, -0.15], [0, -0.1, 1.38]]}, {"site": "Mn", "mean": 3.03, "tensor": [[2.9, 0, 0], [0, 2.99, 0], [0, 0, 3.19]]}, {"site": "Pd", "mean": 1.95, "tensor": [[2.51, 0, 0], [0, 2.51, 0], [0, 0, 0.83]]}, {"site": "F1", "mean": -1.13, "tensor": [[-0.74, 0, 0], [0, -0.93, 0], [0, 0, -1.73]]}, {"site": "F2", "mean": -1.14, "tensor": [[-0.85, 0, 0], [0, -1.06, 0], [0, 0, -1.5]]}, {"site": "F3", "mean": -1.16, "tensor": [[-0.62, 0, 0], [0, -2.14, 0.03], [0, 0.04, -0.73]]}, {"site": "F4", "mean": -1.05, "tensor": [[-0.93, 0, 0], [0, -1.4, -0.02], [0, -0.05, -0.82]]}]}, "structure": {"origin_choice": 2, "cell": {"a": 8.566, "c": 19.198}, "sites": [["Cs", "16f", 0.2581, 0, 0], ["Mn", "8e", 0, 0.25, 0.1231], ["Pd", "4a", 0, 0.75, 0.125], ["F", "8e", 0, 0.25, 0.0269], ["F", "8e", 0, 0.25, 0.2193], ["F", "16h", 0, 0.016, 0.8756], ["F", "16h", 0, 0.0368, 0.6269]], "relaxed_in": "r²SCAN+U (U = 1.7 eV on Mn)", "starting_structure": "a measured one from the Crystallography Open Database"}, "ground_state": {"method": "r²SCAN+U", "program": "dft", "energy_above_hull_meV_per_atom": 25, "magnetic_order": "antiferromagnetic"}, "run_times": {"this_property": ["HSE06 single point (38 atoms, 9 k-points, spin-polarised): 5.2 min on 16 vCPUs (AMD EPYC).", "HSE06 DFPT permittivity and Born charges with their ground state (38 atoms, 9 k-points, further k-points of its own for the field's response, spin-polarised): 14 min on 32 vCPUs (AMD EPYC).", "Together these used 8.6 vCPU-hours."]}}